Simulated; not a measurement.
{"formula": "Lu2CI2", "space_group": "R-3m", "property": "band gap", "method": {"name": "HSE06, without phonons or spin–orbit coupling, but for the values that name the coupling", "program": "dft", "known_error": "In our tests on 150 semiconductors to which it gave 1 to 4 eV, HSE06 missed the measured gap by 0.3 eV on average, and was up to about 1 eV too narrow in ionic ones."}, "notes": ["The change that spin–orbit coupling makes to the gap is from HSE06 made self-consistent with it.", "In our tests on 16 gaps under 4 eV, HSE06 with the coupling was 0.2 eV narrower than measured on average, and it can be 1 eV narrower in an ionic crystal.", "Coordinates of k are in the reciprocal axes of the conventional cell."], "values": {"band_gap_eV": 1.08, "gap_type": "indirect", "valence_top_at": "Γ", "conduction_bottom_at": "zone-boundary point k = (0.5, 0, 0.5)", "least_direct_gap_eV": 1.75, "least_direct_gap_at": "zone-boundary point k = (0.5, 0, 0.5)", "band_gap_with_spin_orbit_eV": 0.76, "least_direct_gap_with_spin_orbit_eV": 1.69}, "structure": {"cell": {"a": 3.76, "c": 30.87}, "sites": [["Lu", "6c", 0, 0, 0.3739], ["C", "3a", 0, 0, 0], ["I", "6c", 0, 0, 0.2243]], "relaxed_in": "r²SCAN+rVV10", "starting_structure": "a calculated one, made by putting other elements into a structure from the Materials Project or the Crystallography Open Database and relaxing it with the learned potential PET-OMat"}, "ground_state": {"method": "r²SCAN+rVV10", "program": "dft", "energy_above_hull_meV_per_atom": 0, "band_gap_eV": 0.65, "band_gap_with_spin_orbit_eV": 0.37, "magnetic_order": "none"}, "run_times": {"this_property": ["HSE06 single point with band energies, 2 runs (5 atoms): 9 s (49 k-points, bands at 1 k-point) and 20 s (121 k-points, bands at 3 k-points) on 16 vCPUs (Intel Xeon).", "HSE06+SOC single point with band energies (5 atoms, 49 k-points, bands at 1 k-point): 54 s on 16 vCPUs (Intel Xeon).", "Together these used 22 vCPU-minutes."]}}